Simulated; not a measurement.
{"formula": "MgHf2In3", "space_group": "Cmmm", "property": "surface energy and work function", "of": {"face": "(1 1 0)", "termination": "half a plane of In, with In at 0.68 Å and Hf at 1.35 Å beneath it as cut"}, "method": {"name": "r²SCAN on a slab", "program": "dft", "known_error": "In our r²SCAN tests, work functions were 0.2 eV too low on average and up to 0.7 (37 faces of 16 crystals), and five elements' mean surface energies within 21% of measurement; compounds' are untested."}, "notes": ["The surface stress is rough: in our test on one face of a metal, it went from 0.8 to 1.9 N/m with the mesh and the thickness.", "The cut leaves half of one plane on each side, and a face that ends in a whole plane can have very different values.", "The cut breaks 18.8 Hf–In (3.06 to 3.07 Å), 12.5 Mg–In (3.06 to 3.13 Å), 9.4 In–In (3.03 to 3.22 Å) and 3.1 Hf–Hf (3.16 Å) bonds per nm², for the two new faces together.", "The slab is bare and stoichiometric. A learned potential (PET-OMat) chose its cut and starting positions, from which r²SCAN relaxed it. A reconstruction may have been missed, and no other thickness was tried.", "The values leave out spin–orbit coupling."], "structure": {"cell": {"a": 4.195, "b": 13.65, "c": 4.467}, "sites": [["Mg", "2a", 0, 0, 0], ["Hf", "4j", 0, 0.1633, 0.5], ["In", "2c", 0.5, 0, 0.5], ["In", "4i", 0, 0.3301, 0]], "relaxed_in": "r²SCAN", "starting_structure": "a guess, made by putting other elements into another crystal's structure, and relaxing or resizing it with learned potentials", "slab": {"atoms": 48, "thickness_A": 16.0, "surface_cell": {"a": 4.47, "b": 14.28, "gamma": 90.0}}}, "values": {"surface_energy_J_per_m2": 1.43, "work_function_eV": 4.3, "tensile_surface_stress_averaged_over_directions_N_per_m": 1.5, "outer_atoms_move_out_from_slab_middle_A": {"In": -0.1}}, "ground_state": {"method": "r²SCAN", "program": "dft", "energy_above_hull_meV_per_atom": 0, "magnetic_order": "none"}, "notes_on_the_results": {"notes": ["Another cut of this face gives 1.44 J/m², as the mean of its two sides."]}, "run_times": {"this_property": ["The learned potential PET-OMat, first guess at the structure, which DFT may not use (6 atoms): 10 s on 4 vCPUs (AMD EPYC).", "The learned potential PET-OMat, screening and relaxations of candidate slabs, 4 runs (at most 112 atoms): from 22 s (1 face) to 2.1 min (14 faces) on 16 vCPUs, summing to 3.8 min.", "r²SCAN relaxation in a fixed cell, 5 runs (cell with vacuum): from 13 s (12 atoms, 81 k-points, 4 steps) to 98 s (48 atoms, 27 k-points, 6 steps) on 16 vCPUs (AMD EPYC), summing to 4.8 min.", "r²SCAN single point, 10 runs: from 10 s (6 atoms, 1,690 k-points) to 2.3 min (48 atoms, 52 k-points, cell with vacuum) on 16 vCPUs, summing to 7.3 min.", "Together these used 4.2 vCPU-hours.", "These runs were for 5 cuts of its faces together."]}}